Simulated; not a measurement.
{"formula": "La2O2Se", "space_group": "P-3m1", "property": "point defect", "of": {"defect": "Se vacancy"}, "method": {"name": "DD-RSH-CAM supercell at one k-point, with the atoms held where r²SCAN left them after a search in PBEsol, and corrected for its size", "program": "VASP 6.6.1, with our DFT code for the band gap and the permittivities, and pydefect 0.10.1 for the correction", "known_error": "Seven anion vacancies' levels were 0.2 eV from measured ones on average."}, "notes": ["Charges from +2 to 0 were calculated, in a supercell of 50 atoms whose images lie 10.1 Å apart. There, at one mean-value k-point, away from Γ, VASP relaxed five defect structures with PBEsol, and then, with r²SCAN, the best at each charge that the defect held. A relaxation stops, often at its first step in the second functional, once it is predicted to gain under 4 meV more in the first or 8 meV in the second, and that gain is counted. One that runs out of steps may have up to 50 meV left. The size correction (after Kumagai and Oba) uses a static permittivity of 15.7 to 16.2 by axis.", "In our tests on nine oxides of Zn, Cd or main-group metals, DD-RSH-CAM's gap was always wider than the measured one, by 0.7 eV on average. So this gap may be too wide, and levels may lie nearer one edge or both than is given.", "The remaining notes are on the crystal's structure and ground state.", "The gap in r²SCAN is typically 20 to 30% too narrow, by our tests."], "caution": "Some of these results are doubtful; see the notes after them.", "values": {"host_band_gap_eV": 3.93, "stable_charges": null, "transition_levels": [{"charges": "+2/+1", "above_valence_band_eV": 2.18, "below_conduction_band_eV": 1.75}, {"charges": "+1/0", "above_valence_band_eV": 3.21, "below_conduction_band_eV": 0.72}]}, "structure": {"cell": {"a": 4.093, "c": 7.172}, "sites": [["La", "2d", "1/3", "2/3", 0.2885], ["O", "2d", "1/3", "2/3", 0.6236], ["Se", "1a", 0, 0, 0]], "relaxed_in": "r²SCAN", "starting_structure": "a measured one from the Crystallography Open Database"}, "ground_state": {"method": "r²SCAN", "program": "our DFT code", "energy_above_hull_meV_per_atom": 0, "magnetic_order": "none"}, "notes_on_the_results": {"notes": ["VASP then ran DD-RSH-CAM on three of the defect's structures and on the perfect cell, with the atoms held. Those are the states that were stable in r²SCAN or might become so, and the hybrid hasn't tested any other charge. The valence-band top is the perfect cell's highest level, moved by r²SCAN's step from its k-point to the true top, and the gap of 3.9 eV is DD-RSH-CAM's by our DFT code. DD-RSH-CAM's share of exact exchange falls from 100% at short range to 19% at long range, which is the inverse of the crystal's electronic permittivity, and is half way between at 0.4 Å.", "The study in r²SCAN has these doubts. A separate search, for the crystal's doping limits, found this defect lower, with a formation energy at the valence-band top of 3.50 eV at a charge of −1. So which charges are stable isn't settled, nor is any level or energy that this undercuts. The hybrid ran only on its structures, so a level beside a charge of −1 isn't settled here either.", "As the Fermi level rises through the gap, the defect's charge seems to go from +2 to +1, then 0. (+2/+1) lies 2.18 eV above the valence-band top and 1.75 eV below the conduction-band bottom. (+1/0) lies 3.21 eV above the valence-band top and 0.72 eV below the conduction-band bottom. No negative state was found to be stable in the gap.", "Counting from the valence-band top, the study from r²SCAN's energies, in HSE06's gap of 3.4 eV, has (+2/+1) at 1.77 eV; (+1/0) at 2.83 eV. That puts (+2/+1) 1.61 eV and (+1/0) 0.56 eV below HSE06's conduction-band bottom.", "At a charge of +2, its 6 nearest La (at first 3.14 Å away) move about 0.15 Å outwards, and its 6 nearest O (at first 3.59 Å away) move about 0.05 Å inwards. At a charge of +1, with one unpaired electron and 76% of the atoms' spin on six La, its 6 nearest La (at first 3.14 Å away) move about 0.05 Å outwards, and its 6 nearest O (at first 3.59 Å away) move about 0.05 Å inwards. At a charge of 0, its 6 nearest La (at first 3.14 Å away) move by under 0.05 Å on average, and its 6 nearest O (at first 3.59 Å away) move by under 0.05 Å on average.", "Much of the conduction-band bottom lies on La, whose 4f levels r²SCAN misplaces, so the defect's levels are less sure than usual. No run was made at a negative charge, since the search stops where PBEsol shows no level of the defect's own for more electrons, so such a state isn't ruled out."]}, "run_times": {"this_property": ["Our DFT code, r²SCAN DFPT permittivity and Born charges with their ground state (5 atoms, 196 k-points, further k-points of its own for the field's response): 9 s on 4 vCPUs (Intel Xeon 6975P-C).", "Our DFT code, RPA@r²SCAN dielectric matrix at one q-point with its ground state (5 atoms, 9 k-points, 934 empty bands, 150 eV screening cutoff): 7 s on 16 vCPUs (AMD EPYC).", "Our DFT code, DD-RSH-CAM single point (5 atoms, 144 k-points): 15 s on 16 vCPUs (AMD EPYC).", "Our DFT code, r²SCAN single point (5 atoms, 144 k-points): 4 s on 4 vCPUs (Intel Xeon 6975P-C).", "Our DFT code, HSE06 single point (5 atoms, 144 k-points): 18 s on 16 vCPUs (AMD EPYC).", "Our DFT code, r²SCAN single point with band energies (5 atoms, 196 k-points, bands at 4 k-points): 6 s on 4 vCPUs (Intel Xeon Platinum 8375C).", "Our DFT code, r²SCAN DFPT Γ-point phonons, permittivity and Born charges with their ground state (5 atoms, 196 k-points, further k-points of its own for the field's response): 12 s on 16 vCPUs (AMD EPYC).", "pydefect, finite-size charge corrections, 7 runs: 2 to 3 s each on 4 vCPUs, summing to 17 s.", "Its runs, timed or not, include those on the perfect crystal, and the semilocal search for the defect's structures."]}}